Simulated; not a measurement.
{"material": "amorphous SiO₂/largely crystalline HfO₂ with an oxide layer of 50% Ga and 50% Sc, at 3.6×10¹⁴ cations/cm²", "family": "thinner and thicker dipole layers between amorphous silica and largely crystalline hafnia", "design": {"dopant": "Sc", "codopant": "Ga", "share": 50, "cations": 4}, "added_cations_1e14_per_cm2": {"Ga": 1.81, "Sc": 1.81}, "method": "Learned potentials made this structure. NEP89 quenched the two films, and PET-MAD relaxed them, and then, with every mass set to 25 u, melted the middle of the stack at 5000 K, held it at 3200 K for 4.5 ps, cooled it to 1400 K in 9 ps and then to 100 K, and relaxed it. r²SCAN at 500 eV (PAW, Γ point, dipole correction) then relaxed it for up to 12 steps, towards 0.12 eV/Å. Atoms tagged 0 stayed where the potentials put them, and those tagged 2 moved as one body. The undoped stacks' and crystalline oxides' values were calculated beforehand in the DFT code, with the same PAW files. A threshold shift is the vacuum step of a blank, which is the same stack with a layer of HfO₂, less this stack's. The blank's layer has as many cations as this one. What HSE06 adds to the blank is taken from a blank with eight. No cell was tested for whether bonds still join the silica to the hafnia.", "check_against_measurements": "At this dose the method failed its check. With La, Al and Y, mean shifts from the blank were 0.165 V off, where predicting no shift gives 0.166, though the three came out in the measured order. From the stack with no layer, which wasn't the check's zero, they were 0.05 V off. The measured values were interpolated or scaled from other doses, and the other elements and quantities are unchecked at this one. No measured shift was compared for Ga. Measured with Sc alone, in other stacks: −0.05 V for a whole film of its oxide, with fixed charge taken out (Adachi et al., ECS Transactions 11(4), 157, 2007).", "limits": "There is no silicon channel, gate metal or fixed charge, and the layer was put at the interface by hand. The potentials have no explicit long-range electrostatics. PET-MAD's energies favour large dipoles more than r²SCAN's do, so it probably exaggerates differences between layers. The slab's free faces can set its gap. The melt's height is fixed by an assumed volume for each oxide, which the added thickness mostly repeats.", "note": "This is one small glass. Its step scatters from glass to glass by 0.6 to 1.2 V, depending on the layer, so only the mean of many is a prediction. A state's shares are as the DFT code divides it among the atoms, and another division would give other shares.", "zero_of_the_shifts": "The blank only adds HfO₂ to HfO₂, which should shift nothing, yet its vacuum step lies 0.21 ± 0.05 V from that of the stack with no layer, for an unknown cause. So the zero of these shifts is unsure by about that much, and those from the blank were mostly more negative than the measured ones. This layer's mean shift is negative from the blank and positive from the stack with no layer, so the calculation doesn't show which way it moves a threshold.", "threshold_shift_of_all_cells_V": {"mean": -0.055, "standard_error": 0.077, "cells": 127, "mean_from_the_stack_with_no_layer": 0.153}, "r2SCAN": {"vacuum_step_hafnia_less_silica_eV": -1.258, "slab_gap_eV": 4.465, "highest_filled_state_shares": {"O": 0.95, "Si": 0.0, "Hf": 0.05, "Sc": 0.0, "Ga": 0.0}, "lowest_empty_state_shares": {"O": 0.39, "Si": 0.0, "Hf": 0.6, "Sc": 0.01, "Ga": 0.0}, "threshold_shift_V": -0.012, "largest_force_left_eV_per_angstrom": 0.355, "dopants": {"Ga": {"effective_coordination_number": 4.02, "oxygen_bond_angstrom": 1.872, "share_of_its_oxygens_on_Si": 0.78, "share_of_its_oxygens_on_Hf": 0.67}, "Sc": {"effective_coordination_number": 4.67, "oxygen_bond_angstrom": 2.055, "share_of_its_oxygens_on_Si": 0.44, "share_of_its_oxygens_on_Hf": 0.89}}, "Si_O_Si_bridges": 41, "oxygens_on_one_Si": 14, "O_O_bonds": 0}, "structure_from_the_learned_potentials": {"cell_angstrom": [10.5, 10.5, 28.0], "elements": "O O Si Si O O O O O Si O O O Si Si Si O O Si O Si O O Si O Si O Si O O O O O O O Si Si O Si O Si Si Si O O O Si Si O Si O O O O Si O O Si O O O O O O Si O O O O O Si O Hf O O O O Hf Hf Hf O O O O O Hf O Hf O Hf O O O O Hf Hf O O Hf O O O Hf Hf Hf O O O O Hf O O Hf O O Hf Hf O O O O O O O O Hf O Hf O O O O Hf O O O Hf Hf O Hf O O Hf O O O O O O Sc Ga Sc O Ga", "tags": "0101110001010011111010110011101101100000001000010100000110111011010100112212122211112121211122221212111212221122211211221221111211121221222112121111111111", "positions_angstrom": [[4.548, 9.423, 6.484], [9.967, 3.623, 9.448], [1.286, 8.733, 9.093], [0.939, 2.963, 9.701], [5.779, 2.036, 16.633], [3.495, 1.232, 10.854], [8.358, 1.677, 8.655], [8.595, 7.397, 7.948], [8.01, 4.345, 7.76], [6.042, 9.166, 12.947], [7.079, 8.586, 5.995], [1.06, 2.034, 11.033], [4.397, 6.359, 8.871], [4.321, 5.8, 7.375], [6.202, 6.35, 14.301], [4.57, 2.231, 15.419], [9.093, 8.933, 10.132], [6.341, 4.981, 13.406], [9.703, 6.484, 12.048], [0.946, 1.65, 8.637], [9.368, 7.476, 9.391], [2.76, 8.645, 8.406], [5.937, 1.477, 9.901], [2.256, 6.241, 12.719], [8.089, 6.135, 5.768], [7.242, 4.876, 6.415], [7.097, 9.444, 11.712], [4.456, 2.171, 9.942], [5.442, 2.597, 14.119], [6.336, 0.711, 5.513], [4.536, 9.48, 12.578], [6.571, 10.174, 14.129], [6.229, 2.314, 7.552], [7.722, 3.684, 15.144], [6.272, 7.606, 13.323], [0.662, 1.818, 7.026], [0.393, 9.435, 6.419], [3.767, 2.085, 8.486], [6.037, 2.273, 5.954], [2.039, 2.406, 6.45], [8.977, 3.139, 8.224], [6.831, 1.205, 8.552], [1.983, 0.668, 11.116], [0.237, 0.528, 6.12], [6.647, 10.227, 7.932], [4.456, 2.57, 5.814], [3.451, 2.866, 7.069], [8.705, 9.224, 11.687], [1.895, 8.942, 5.977], [3.514, 5.079, 10.042], [9.952, 2.892, 6.941], [6.951, 3.549, 5.443], [3.434, 4.455, 7.351], [9.718, 8.455, 5.825], [8.378, 7.651, 6.36], [4.529, 3.791, 10.294], [2.071, 4.2, 9.698], [3.227, 8.516, 6.832], [9.264, 0.086, 12.465], [9.217, 5.322, 13.027], [0.82, 6.504, 12.006], [3.613, 6.975, 6.504], [2.63, 7.483, 13.74], [2.187, 4.972, 13.724], [6.135, 9.835, 6.434], [9.03, 6.363, 10.54], [0.512, 7.299, 9.27], [9.241, 7.974, 12.576], [0.296, 9.447, 8.032], [5.799, 5.492, 6.809], [6.757, 3.464, 13.788], [1.524, 9.802, 10.317], [1.477, 0.045, 21.028], [5.312, 8.799, 20.548], [6.195, 5.244, 17.209], [0.108, 0.048, 22.5], [0.708, 2.56, 14.239], [9.314, 1.794, 22.128], [1.476, 7.045, 21.026], [9.314, 8.793, 22.13], [3.254, 5.932, 11.408], [3.778, 9.029, 15.719], [3.834, 3.484, 18.6], [4.87, 6.388, 15.187], [5.357, 7.048, 22.506], [7.624, 6.798, 17.315], [8.169, 0.044, 22.556], [1.724, 3.913, 15.29], [2.589, 1.795, 20.744], [0.295, 5.411, 17.964], [6.569, 0.156, 18.758], [8.693, 5.007, 17.859], [0.109, 7.048, 22.501], [8.168, 3.545, 22.555], [4.061, 8.793, 22.131], [6.725, 7.045, 21.032], [1.326, 1.699, 16.81], [0.062, 5.3, 20.543], [2.468, 10.456, 16.719], [7.837, 1.795, 20.744], [3.601, 3.442, 15.804], [6.878, 8.804, 16.937], [7.425, 3.618, 17.25], [1.476, 3.545, 21.027], [5.356, 8.883, 18.357], [8.168, 7.044, 22.557], [5.357, 0.047, 22.505], [7.838, 5.296, 20.743], [9.557, 7.311, 17.568], [4.914, 1.892, 18.566], [7.839, 8.794, 20.744], [5.357, 3.547, 22.507], [4.061, 5.294, 22.133], [2.024, 5.574, 16.733], [0.743, 3.587, 18.731], [4.062, 1.794, 22.133], [7.87, 0.172, 16.919], [6.573, 7.226, 18.964], [0.062, 8.799, 20.544], [5.311, 5.3, 20.549], [4.183, 7.239, 17.866], [0.108, 3.546, 22.499], [2.916, 3.546, 22.555], [4.03, 0.046, 18.128], [1.793, 0.222, 12.662], [0.088, 1.703, 18.323], [6.464, 3.293, 18.953], [6.726, 0.044, 21.033], [9.471, 10.132, 17.798], [1.303, 10.064, 15.041], [3.666, 0.925, 15.239], [2.917, 0.044, 22.555], [3.225, 7.148, 16.036], [0.062, 1.8, 20.542], [2.59, 8.795, 20.74], [1.285, 0.053, 18.864], [9.313, 5.295, 22.129], [6.725, 3.545, 21.032], [5.31, 1.8, 20.549], [0.226, 0.739, 13.979], [8.86, 0.666, 15.104], [2.916, 7.044, 22.554], [0.322, 8.667, 18.409], [2.589, 5.295, 20.742], [1.209, 6.918, 18.99], [7.627, 6.406, 15.237], [1.74, 8.566, 17.069], [8.665, 2.026, 17.594], [7.622, 2.506, 12.827], [3.083, 9.542, 13.85], [8.986, 5.092, 14.772], [4.709, 5.253, 18.538], [10.368, 4.785, 15.891], [7.807, 0.838, 13.519]]}, "structure_after_r2SCAN": {"cell_angstrom": [10.5, 10.5, 28.0], "elements": "O O Si Si O O O O O Si O O O Si Si Si O O Si O Si O O Si O Si O Si O O O O O O O Si Si O Si O Si Si Si O O O Si Si O Si O O O O Si O O Si O O O O O O Si O O O O O Si O Hf O O O O Hf Hf Hf O O O O O Hf O Hf O Hf O O O O Hf Hf O O Hf O O O Hf Hf Hf O O O O Hf O O Hf O O Hf Hf O O O O O O O O Hf O Hf O O O O Hf O O O Hf Hf O Hf O O Hf O O O O O O Sc Ga Sc O Ga", "tags": "0101110001010011111010110011101101100000001000010100000110111011010100112212122211112121211122221212111212221122211211221221111211121221222112121111111111", "positions_angstrom": [[4.548, 9.423, 6.484], [9.97, 3.6, 9.452], [1.286, 8.733, 9.093], [0.942, 2.938, 9.707], [5.438, 1.415, 16.283], [3.496, 1.187, 10.865], [8.358, 1.677, 8.655], [8.595, 7.397, 7.948], [8.01, 4.345, 7.76], [5.986, 8.713, 13.005], [7.079, 8.586, 5.995], [1.083, 2.02, 11.038], [4.397, 6.359, 8.871], [4.321, 5.8, 7.375], [5.925, 5.776, 13.983], [4.231, 1.625, 15.116], [9.034, 8.758, 10.171], [6.038, 4.402, 13.074], [9.577, 6.109, 11.896], [0.946, 1.65, 8.637], [9.37, 7.366, 9.363], [2.76, 8.645, 8.406], [5.924, 1.446, 9.889], [2.146, 6.01, 12.536], [8.089, 6.135, 5.768], [7.242, 4.876, 6.415], [7.121, 9.237, 11.904], [4.444, 2.132, 9.944], [5.069, 2.01, 13.794], [6.336, 0.711, 5.513], [4.545, 9.189, 12.59], [6.555, 9.608, 14.299], [6.229, 2.314, 7.552], [7.396, 3.058, 14.803], [6.113, 7.098, 13.081], [0.662, 1.818, 7.026], [0.393, 9.435, 6.419], [3.767, 2.085, 8.486], [6.037, 2.273, 5.954], [2.039, 2.406, 6.45], [8.977, 3.139, 8.224], [6.831, 1.205, 8.552], [1.971, 0.641, 11.164], [0.237, 0.528, 6.12], [6.647, 10.227, 7.932], [4.456, 2.57, 5.814], [3.451, 2.866, 7.069], [8.721, 8.9, 11.74], [1.895, 8.942, 5.977], [3.526, 5.034, 9.961], [9.952, 2.892, 6.941], [6.951, 3.549, 5.443], [3.434, 4.455, 7.351], [9.718, 8.455, 5.825], [8.378, 7.651, 6.36], [4.536, 3.76, 10.268], [2.075, 4.167, 9.652], [3.227, 8.516, 6.832], [9.353, -0.297, 12.497], [9.046, 4.862, 12.732], [0.691, 6.171, 11.858], [3.613, 6.975, 6.504], [2.478, 7.193, 13.607], [2.12, 4.688, 13.464], [6.135, 9.835, 6.434], [8.98, 6.153, 10.366], [0.512, 7.299, 9.27], [9.115, 7.554, 12.543], [0.296, 9.447, 8.032], [5.799, 5.492, 6.809], [6.403, 2.865, 13.464], [1.51, 9.782, 10.33], [1.032, -0.702, 20.649], [4.867, 8.052, 20.17], [5.822, 4.513, 16.798], [-0.336, -0.698, 22.122], [0.417, 2.218, 13.953], [8.869, 1.048, 21.749], [1.031, 6.298, 20.648], [8.869, 8.046, 21.752], [3.221, 5.895, 11.302], [3.717, 8.396, 15.909], [3.387, 2.699, 18.197], [4.582, 5.848, 14.84], [4.912, 6.301, 22.128], [7.228, 6.062, 16.995], [7.724, -0.702, 22.177], [1.475, 3.561, 14.884], [2.144, 1.048, 20.365], [-0.105, 4.688, 17.632], [6.138, -0.582, 18.284], [8.323, 4.257, 17.522], [-0.336, 6.301, 22.122], [7.724, 2.798, 22.176], [3.616, 8.046, 21.753], [6.28, 6.298, 20.654], [0.68, 0.788, 16.282], [-0.384, 4.554, 20.164], [2.074, 9.72, 16.578], [7.392, 1.048, 20.365], [3.225, 2.813, 15.442], [6.505, 8.013, 16.558], [7.047, 2.898, 16.908], [1.031, 2.798, 20.648], [4.87, 8.149, 17.838], [7.723, 6.297, 22.178], [4.912, -0.7, 22.126], [7.393, 4.549, 20.364], [9.166, 6.555, 17.232], [4.528, 1.158, 18.196], [7.394, 8.047, 20.366], [4.912, 2.8, 22.128], [3.616, 4.547, 21.754], [1.706, 4.967, 16.435], [0.325, 2.802, 18.301], [3.617, 1.047, 21.754], [7.399, -0.591, 16.502], [6.148, 6.504, 18.59], [-0.383, 8.052, 20.165], [4.866, 4.553, 20.17], [3.779, 6.397, 17.587], [-0.336, 2.799, 22.12], [2.471, 2.799, 22.176], [3.559, -0.628, 18.026], [1.811, 0.128, 12.689], [-0.414, 0.961, 17.945], [6.01, 2.64, 18.594], [6.281, -0.703, 20.654], [9.037, 9.353, 17.363], [1.205, 9.314, 14.754], [3.39, 0.263, 15.104], [2.472, -0.702, 22.176], [2.888, 6.539, 15.74], [-0.384, 1.053, 20.163], [2.145, 8.048, 20.362], [0.843, -0.663, 18.472], [8.868, 4.548, 21.75], [6.28, 2.798, 20.654], [4.865, 1.053, 20.17], [0.12, 0.339, 14.149], [8.685, 0.268, 14.958], [2.471, 6.298, 22.175], [-0.132, 7.925, 18.044], [2.144, 4.548, 20.363], [0.789, 6.201, 18.633], [7.332, 5.751, 14.908], [1.357, 7.834, 16.743], [8.178, 1.269, 17.369], [7.271, 1.897, 12.522], [2.964, 9.24, 13.714], [8.671, 4.458, 14.427], [4.338, 4.449, 18.156], [10.049, 4.245, 15.561], [7.708, 0.351, 13.365]]}, "run_times": ["melt and quench of 2 cells with the learned potential PET-MAD, 64 runs (154 atoms): 1,962 to 5,348 s each on 4 vCPUs (AMD EPYC, Intel Xeon).", "r²SCAN relaxation, 128 runs (154 atoms): 89 to 797 s each on 16 vCPUs (AMD EPYC, Intel Xeon).", "HSE06 single point, 4 runs (154 atoms): 390 to 873 s each on 16 vCPUs (AMD EPYC, Intel Xeon)."]}